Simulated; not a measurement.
{"formula": "Sc3MgHf2", "space_group": "P4/mmm", "property": "electric field gradients and quadrupole couplings", "method": {"name": "r²SCAN", "program": "dft", "known_error": "In our tests on 74 crystals, 83 quadrupole couplings of various elements lay typically 10% from the measured ones, and within 25% four times in five, though small ones can be far off."}, "notes": ["The gradients are for atoms at rest. Vzz is the tensor's principal value of largest size. A coupling is the size of eQVzz/h, for the isotope's tabulated quadrupole moment Q (Stone, IAEA, INDC(NDS)-0833, 2021). A site's number counts its element's sites in the structure's order.", "Spin–orbit coupling is left out, which can move the gradients at and beside Hf. In our tests it moved some heavy elements' by next to nothing, and Bi's in Bi₂Se₃ by over half."], "caution": "Some of these results are doubtful; see the notes after them.", "values": {"sites": {"Sc1": {"Vzz_1e21_V_per_m2": -1.38, "asymmetry": 0.0, "Vzz_axis": "along c", "isotope": "45Sc", "quadrupole_coupling_size_MHz": 7.35, "highest_NQR_line_MHz": 1.58}, "Sc2": {"Vzz_1e21_V_per_m2": 0.52, "asymmetry": 0.0, "Vzz_axis": "along c", "isotope": "45Sc", "quadrupole_coupling_size_MHz": 2.75, "highest_NQR_line_MHz": 0.59}, "Mg": {"Vzz_1e21_V_per_m2": -0.48, "asymmetry": 0.0, "isotope": "25Mg", "quadrupole_coupling_size_MHz": 2.31, "highest_NQR_line_MHz": 0.692}, "Hf": {"Vzz_1e21_V_per_m2": 7.54, "asymmetry": 0.0, "isotope": "177Hf", "quadrupole_coupling_size_MHz": 614, "highest_NQR_line_MHz": 132}}}, "structure": {"cell": {"a": 3.218, "c": 13.568}, "sites": [["Sc", "1a", 0, 0, 0], ["Sc", "2g", 0, 0, 0.3288], ["Mg", "1d", 0.5, 0.5, 0.5], ["Hf", "2h", 0.5, 0.5, 0.1711]], "relaxed_in": "r²SCAN", "starting_structure": "a calculated one from the Alexandria database"}, "ground_state": {"method": "r²SCAN", "program": "dft", "energy_above_hull_meV_per_atom": 38, "magnetic_order": "none"}, "notes_on_the_results": {"notes": ["At Mg and Hf, a coarser mesh of k-points may change the gradient by up to a quarter, or by 0.04 × 10²¹ V/m² where it is small."]}, "run_times": {"this_property": ["r²SCAN single point with electric field gradients (6 atoms, 2,704 k-points): 14 s on 16 vCPUs (AMD EPYC).", "r²SCAN single point with electric field gradients (6 atoms, 1,350 k-points): 28 s on 4 vCPUs (AMD EPYC).", "Together these used 5.6 vCPU-minutes."]}}